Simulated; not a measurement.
{"formula": "Pb2(BO3)F", "space_group": "P6_3/m", "property": "elastic stiffness", "method": {"name": "r²SCAN, from the stresses under strains of about 1% with the atoms relaxed, at 0 K", "program": "dft", "known_error": "In our tests of r²SCAN on semiconductors and insulators without moments, the bulk modulus was typically 6% from the measured one (167 crystals), and the shear modulus 4%, mostly too high (57)."}, "notes": ["The constants are the independent ones, in Voigt's notation, with x along a and y in the plane of a and b.", "The first three moduli are a polycrystal's, as Hill's means of Reuss's and Voigt's bounds, and they give the sound speeds and the Debye temperature. The hydrostatic bulk modulus is a single crystal's, in the limit of zero pressure. The minimum conductivity is Cahill's estimate of what vibrations alone would carry in the same solid fully disordered, at high temperature, and isn't the crystal's.", "An elastically stable crystal can still have unstable vibrations.", "The values leave out spin–orbit coupling.", "The remaining notes are on the crystal's structure and ground state.", "The gap in r²SCAN is typically 20 to 30% too narrow, by our tests.", "With spin–orbit coupling a gap in r²SCAN is usually too narrow, so it needn't be nearer the real one than the gap without."], "caution": "The crystal's structure or ground state is in some doubt; see the notes after the results.", "structure": {"cell": {"a": 7.292, "c": 14.668}, "sites": [["Pb", "12i", 0.0118, 0.3252, 0.1065], ["B", "6h", 0.0071, 0.6414, 0.25], ["O", "6h", 0.0014, 0.4489, 0.25], ["O", "12i", 0.0072, 0.7318, 0.1674], ["F", "2b", 0, 0, 0], ["F", "4f", "1/3", "2/3", 0.0705]], "relaxed_in": "r²SCAN", "starting_structure": "a measured one from the Crystallography Open Database"}, "values": {"bulk_modulus_GPa": 33.2, "shear_modulus_GPa": 19.1, "young_modulus_GPa": 48.1, "poisson_ratio": 0.26, "elastically_stable": true, "elastic_constants_GPa": {"C11": 69.3, "C12": 23.3, "C13": 18.1, "C33": 47.5, "C44": 16.0}, "density_g_per_cm3": 7.26, "hydrostatic_bulk_modulus_GPa": 32.5, "bulk_modulus_bounds_GPa": [32.5, 33.9], "shear_modulus_bounds_GPa": [18.7, 19.4], "universal_anisotropy_index": 0.23, "bulk_over_shear_modulus": 1.74, "young_moduli_along_x_y_z_GPa": [58.1, 58.1, 40.4], "linear_compressibilities_along_x_y_z_per_TPa": [7.85, 7.85, 15.1], "longitudinal_sound_speed_km_per_s": 2.84, "transverse_sound_speed_km_per_s": 1.62, "mean_sound_speed_km_per_s": 1.8, "debye_temperature_K": 213, "minimum_lattice_thermal_conductivity_W_per_m_K": 0.53}, "ground_state": {"method": "r²SCAN", "program": "dft", "energy_above_hull_meV_per_atom": 0, "magnetic_order": "none"}, "notes_on_the_results": {"notes": ["The remaining notes are on the crystal's structure and ground state.", "The ground state's band edges weren't searched for again with spin–orbit coupling, so its gap with that may be too wide."]}, "run_times": {"this_property": ["r²SCAN relaxation in a fixed cell for the elastic constants, 5 runs (42 atoms, 32 k-points): from 21 s (1 step) to 77 s (6 steps) on 16 vCPUs, summing to 4.3 min."]}}